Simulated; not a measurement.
{"formula": "BaLaCuRuO6", "space_group": "I-4", "property": "magnetic ordering temperature, exchange couplings and magnons", "method": {"name": "r²SCAN linear response, with a classical Monte Carlo", "program": "The DFT code and UppASD 6.0.2"}, "notes": ["The spins are turned slightly, with all the electrons free to relax, and the energy is mapped on E = −Σ J e·e over pairs of unit vectors, so a positive J favours parallel spins.", "The response leaves out the U with which the crystal was relaxed.", "The Curie–Weiss temperature is much rougher than an ordering temperature, and can have the wrong sign where couplings compete.", "A coupling's neighbours are the number of such pairs that an atom of its first site has, on average.", "An element's sites are numbered as they come in the structure.", "The remaining notes are on the crystal's structure and ground state.", "r²SCAN+U can choose the wrong magnetic order, or give one to a crystal that really has none.", "Where Cu is beyond divalent, the gap and the moments can be false: r²SCAN with a U gave both to LaCuO₃, whose films are paramagnetic metals (Wang et al., arXiv:2504.07369, 2025)."], "caution": "Some of these results are doubtful; see the notes after them.", "values": {"neel_temperature_K": 45, "mean_field_temperature_K": 105, "curie_weiss_temperature_K": -154, "model_keeps_the_order": true, "magnon_bandwidth_meV": 80, "mean_spins_with_what_they_induce_μB": {"Cu": 0.81, "Ru": 2.78}, "chief_couplings": [{"pair": "Cu–Ru", "distance_Å": 3.86, "neighbours": 4, "spins": "opposed", "J_meV": -9.3}, {"pair": "Ru–Ru", "distance_Å": 5.46, "neighbours": 4, "spins": "parallel", "J_meV": -3.4}, {"pair": "Ru–Ru", "distance_Å": 5.75, "neighbours": 8, "spins": "opposed", "J_meV": -1.0}, {"pair": "Cu–Cu", "distance_Å": 7.72, "neighbours": 4, "spins": "parallel", "J_meV": -2.8}]}, "structure": {"cell": {"a": 5.458, "c": 8.527}, "sites": [["Ba", "2a", 0, 0, 0], ["La", "2b", 0, 0, 0.5], ["Cu", "2c", 0, 0.5, 0.25], ["Ru", "2d", 0, 0.5, 0.75], ["O", "4f", 0, 0.5, 0.5211], ["O", "8g", 0.197, 0.2011, 0.7301]], "relaxed_in": "r²SCAN+U (U = 3 eV on Cu)", "starting_structure": "a calculated one from the Alexandria database"}, "ground_state": {"method": "r²SCAN+U", "program": "dft", "energy_above_hull_meV_per_atom": 31, "magnetic_order": "antiferromagnetic"}, "notes_on_the_results": {"notes": ["In this calculation it is an insulator, with a gap of 0.35 eV. That is judged on a k-mesh, between whose points so narrow a gap may close. The moment on O1 (0.15 μB) counts as induced, and not as a spin. Induced moments are by Hirshfeld's partitioning.", "All of one atom's couplings add up to: Cu +22.8, Ru +31.1 meV. In such a sum each counts as positive where it favours this order. The model fades them out between 7 and 14 Å, and each sum is of the faded ones, though the chief couplings are given whole. In the model, parallel spins lie 40 meV per spin above this order, with the structure held.", "In the model this order is stable against every small turn, so no spiral, canting or other order lies lower.", "The order's stiffness depends on distant couplings, which fade out of the model between 7 and 14 Å, so the Monte Carlo's figure is rough. Couplings that oppose this order cancel 37% of those that favour it. The Monte Carlo's figure is sensitive to errors in that share.", "The magnons are from linear spin-wave theory without anisotropy, and long waves travel at 4.3 km/s in the fastest direction and 1.3 in the slowest. But the long waves depend too much on distant couplings for that to be given as a value.", "The response is on a k-mesh of 108 points, with a smearing of 0.05 eV.", "Moments on 4d and 5d elements, here Ru, often shrink when they're turned far, which this model leaves out.", "With the same couplings, quantum spins that all had one S would have mean-field and Curie–Weiss temperatures (S + 1)/S times as large as these classical ones. But the model's moments differ in size, and if the real spins do too, no such factor holds.", "On Cu, r²SCAN's magnons are probably too high, as Sr₂CuO₂Cl₂'s are by nearly half.", "The remaining notes are on the crystal's structure and ground state.", "In rougher runs, whose k-points may differ, another magnetic order lies only 1.9 meV per Cu or Ru atom above the one that is given, and has a gap in r²SCAN+U that is about 0.5 eV wider.", "The crystal has moments on Ru, which has no U, and in our tests on such compounds the gap in r²SCAN+U was typically a third of HSE06's.", "The ground state leaves out spin–orbit coupling, which is strong on Ru, and can change or remove the moments, and with them the order and any gap."]}, "run_times": {"this_property": ["r²SCAN single point (20 atoms, 64 k-points, spin-polarised, light settings): 39 s on 4 vCPUs (AMD EPYC).", "r²SCAN single point with exchange couplings (20 atoms, 108 k-points, spin-polarised): 5.4 min on 16 vCPUs (Intel Xeon).", "UppASD, classical Heisenberg Monte Carlo temperature scan with the model's ground state and spin waves (4 spins and 372 couplings per cell, supercells of some thousands of spins): 3.5 min on 2 vCPUs (AMD EPYC).", "Together these used 97 vCPU-minutes."]}}